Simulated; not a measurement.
{"formula": "Ce3Pd3Bi4", "space_group": "I-43d", "property": "sound speeds, the Debye temperature, and rough estimates of the thermal conductivity", "method": {"name": "Christoffel's equation for sound, starting from the crystal as relaxed in vdW-DF2", "program": "VASP 6.6.1", "in_general": "The elastic constants, from strained cells in the ground state's own method, give the speeds and the Debye temperature. Cahill's model gives the conductivity of a glass, and Slack's formula a rough one for the crystal, with no scattering calculated and the anharmonicity guessed from Poisson's ratio. In our test on 51 measured crystals, with r²SCAN's elastic constants, Slack's was typically off by a factor of 2.6, either way. The ground state's own program gives the stresses. Our own scripts fit the elastic constants to them, and apply the published formulas."}, "structure": {"cell": {"a": 10.494}, "sites": [["Ce", "12a", 0.375, 0, 0.25], ["Pd", "12b", 0.875, 0, 0.25], ["Bi", "16c", 0.0861, 0.0861, 0.0861]], "relaxed_in": "vdW-DF2", "starting_structure": "a calculated one from the Materials Project"}, "values": {"longitudinal_sound_speed_of_a_polycrystal_in_km/s": null, "shear_sound_speed_of_a_polycrystal_in_km/s": null, "Debye_mean_of_the_sound_speeds_in_km/s": null, "highest_sound_speed_in_any_direction_in_km/s": null, "lowest_sound_speed_in_any_direction_in_km/s": null, "acoustic_impedance_of_a_polycrystal_in_MRayl": null, "Debye_temperature_from_the_elastic_constants_in_K": null, "least_lattice_thermal_conductivity_at_300_K_by_Cahill's_model_in_W/(m_K)": null, "lattice_thermal_conductivity_at_300_K_by_Slack's_formula_in_W/(m_K)": null}, "notes_on_the_results": {"notes": ["Sound, from the elastic constants by VASP's vdW-DF2: not settled, since a strained cell's calculation failed."], "on_the_method": {"caveats": ["Its ground state is ferrimagnetic by opposed spins, unequal in size or number, on sites that are all alike in the starting structure."]}}, "run_times": {"this_calculation": ["The learned potential PET-OMat, finite-difference Hessian to precondition DFT's relaxation, 2 runs (20 atoms): 14 s each on 4 vCPUs (AMD EPYC).", "VASP, vdW-DF2 relaxation in a fixed cell for the elastic constants, unfinished (20 atoms, 5×5×5 k-mesh, spin-polarised): 5.0 h on 32 vCPUs (AMD EPYC).", "Together these used 160 vCPU-hours."]}}